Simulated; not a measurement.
{"formula": "Sc2CoIr3Si4", "space_group": "P-4m2", "property": "electric field gradients and quadrupole couplings", "method": {"name": "r²SCAN", "program": "dft", "known_error": "These runs use's own PAW data, which differ from the ground state's."}, "notes": ["The gradients are for atoms at rest. Vzz is the tensor's principal value of largest size. A coupling is the size of eQVzz/h, for the isotope's tabulated quadrupole moment Q (Stone, IAEA, INDC(NDS)-0833, 2021). A site's number counts its element's sites in the structure's order.", "Spin–orbit coupling is left out, which can move the gradients at and beside Ir. In our tests it moved some heavy elements' by next to nothing, and Bi's in Bi₂Se₃ by over half.", "The remaining notes are on the crystal's structure and ground state.", "r²SCAN puts the magnetic metals Cr, Fe and Co too low in energy beside many of their compounds, so one that has been made can seem unstable, most of all where that element is among its competing phases."], "caution": "Some of these results are doubtful; see the notes after them.", "values": {"sites": {"Sc": {"Vzz_1e21_V_per_m2": 2.1, "asymmetry": 0.09, "isotope": "45Sc", "quadrupole_coupling_size_MHz": 11.2, "highest_NQR_line_MHz": 2.39}, "Co": {"Vzz_1e21_V_per_m2": -1.64, "asymmetry": 0.0, "isotope": "59Co", "quadrupole_coupling_size_MHz": 16.6, "highest_NQR_line_MHz": 3.57}, "Ir1": {"Vzz_1e21_V_per_m2": 13.9, "asymmetry": 0.0, "Vzz_axis": "along c", "isotope": "191Ir", "quadrupole_coupling_size_MHz": 274, "highest_NQR_line_MHz": 137}, "Ir2": {"Vzz_1e21_V_per_m2": -8.37, "asymmetry": 0.17, "Vzz_axis": "along c (towards a neighbouring Si)", "isotope": "191Ir", "quadrupole_coupling_size_MHz": 165, "highest_NQR_line_MHz": 83.0}, "Si1": {"Vzz_1e21_V_per_m2": -1.39, "asymmetry": 0.0}, "Si2": {"Vzz_1e21_V_per_m2": -1.41, "asymmetry": 0.0}, "Si3": {"Vzz_1e21_V_per_m2": -1.88, "asymmetry": 0.9}}}, "structure": {"cell": {"a": 3.913, "c": 9.988}, "sites": [["Sc", "2g", 0, 0.5, 0.2394], ["Co", "1a", 0, 0, 0], ["Ir", "1b", 0.5, 0.5, 0], ["Ir", "2g", 0, 0.5, 0.6376], ["Si", "1c", 0.5, 0.5, 0.5], ["Si", "1d", 0, 0, 0.5], ["Si", "2g", 0, 0.5, 0.872]], "relaxed_in": "r²SCAN", "starting_structure": "a calculated one from the Alexandria database"}, "ground_state": {"method": "r²SCAN", "program": "dft", "energy_above_hull_meV_per_atom": 71, "magnetic_order": "none"}, "notes_on_the_results": {"notes": ["By Löwdin's projections in the DFT code, Ir1's d orbitals hold 8.14 electrons, and dxy + dx²−y² − (dxz + dyz)/2 − dz² is −0.11, with z along the axis of Vzz; Ir2's d orbitals hold 8.20 electrons, and dxy + dx²−y² − (dxz + dyz)/2 − dz² is +0.03, with z along the axis of Vzz. These counts move charge from anions to cations, so they compare only between sites with like neighbours, and to about 0.03 electron. A positive imbalance makes Vzz more positive, but uneven p orbitals, which aren't counted, often outweigh it.", "The gradient at Ir1 and Ir2 is less sure than the known error says.", "At Sc, Co, Si1, Si2 and Si3, a coarser mesh of k-points may change the gradient by up to a quarter, or by 0.04 × 10²¹ V/m² where it is small.", "Where the asymmetry is near 1, Vzz's sign and axis say little."]}, "run_times": {"this_property": ["r²SCAN single point with electric field gradients (10 atoms, 2,560 k-points): 2.2 min on 4 vCPUs (Intel Xeon).", "r²SCAN single point with electric field gradients on a coarser k-mesh as a check (10 atoms, 1,280 k-points): 69 s on 4 vCPUs (Intel Xeon).", "r²SCAN single point (10 atoms, 588 k-points): 40 s on 4 vCPUs (Intel Xeon).", "Together these used 16 vCPU-minutes."]}}